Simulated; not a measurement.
{"formula": "YTaAl", "space_group": "P4/nmm", "property": "relaxed structure and formation energy", "method": {"name": "r²SCAN", "program": "dft", "known_error": "On alloys and other crystals with few anions or none in our tests, it missed measured formation enthalpies by 0.05 eV per atom and volumes by 1.5% on average. Its competing phases and elements may have used any of our builds. Put on one zero, their energies agreed within 0.13 meV per atom in nine of ten, but about one magnetic run in fifty ended in another state."}, "notes": ["A learned potential took the relaxation's first steps, and DFT finished it. No distortion of lower symmetry was looked for, except any that an order of spins or orbitals brings, so the crystal may be unstable against one.", "The values with spin–orbit coupling rest on a further run, with no atom moved. All the others leave it out.", "The hull is built from a list of measured and predicted phases of these elements, in the same method. Most of those were relaxed by a learned potential and then loosely by DFT, which in a few left the potential's cell as it was.", "In our tests the cohesive energies of 22 transition metals missed by 0.4 eV per atom on average, and a compound carries its elements' errors in proportion.", "The states at the Fermi level are averaged over about 0.1 eV.", "The formation energy is relative to hcp Y (ferromagnetic in r²SCAN, unlike the real metal; the moments lower that metal by about 40 meV per Y atom), bcc Ta and fcc Al.", "Our list of phases has no other structure of this formula, so none was compared."], "values": {"formation_energy_eV_per_atom": -0.237, "energy_above_hull_meV_per_atom": 88, "cohesive_energy_eV_per_atom": 5.46, "band_gap_eV": 0.0, "states_at_fermi_level_per_eV_per_atom": 0.49, "unenhanced_sommerfeld_coefficient_mJ_per_K2_per_mol_of_atoms": 1.15, "density_g_per_cm3": 7.26, "volume_Å3_per_atom": 22.62, "magnetic_order": "none", "formation_energy_with_spin_orbit_eV_per_atom": -0.235, "band_gap_with_spin_orbit_eV": 0.0, "states_at_fermi_level_with_spin_orbit_per_eV_per_atom": 0.51, "dimensions_of_bonding": 3, "is_polar": false, "nearest_neighbours_Å": {"Ta–Al": 2.81, "Y–Al": 3.01}, "neighbours": {"Y": "5 Al (4 at 3.01 and 1 at 3.42 Å), 4 Ta at 3.43 Å and 4 Y at 3.89 Å", "Ta": "4 Al at 2.81 Å, 4 Ta at 2.89 Å and 4 Y at 3.43 Å [distorted cuboctahedron]", "Al": "4 Ta at 2.81 Å and 5 Y (4 at 3.01 and 1 at 3.42 Å)"}, "lowest_mixture_of_other_formulas": [{"formula": "Y3Al2", "space_group": "I4/mcm", "share_of_atoms": 0.556, "formation_energy_eV_per_atom": -0.4, "structure_is_by_analogy": true}, {"formula": "Ta2Al", "space_group": "P4_2/mnm", "share_of_atoms": 0.267, "formation_energy_eV_per_atom": -0.302, "structure_is_from": "the Materials Project"}, {"formula": "Ta7Al", "space_group": "F4_132", "share_of_atoms": 0.178, "formation_energy_eV_per_atom": -0.124, "structure_is_from": "our own calculations"}], "energy_above_that_mixture_meV_per_atom": 88}, "structure": {"origin_choice": 2, "cell": {"a": 4.094, "c": 8.1}, "sites": [["Y", "2c", 0.25, 0.25, 0.3392], ["Ta", "2a", 0.75, 0.25, 0], ["Al", "2c", 0.25, 0.25, 0.7617]], "relaxed_in": "r²SCAN", "before_relaxation": {"source": "a calculated one from the Alexandria database", "space_group": "P4/nmm", "origin_choice": 2, "cell": {"a": 4.102, "c": 8.081}, "sites": [["Y", "2c", 0.25, 0.25, 0.3406], ["Ta", "2a", 0.75, 0.25, 0], ["Al", "2c", 0.25, 0.25, 0.7595]]}}, "notes_on_the_results": {"notes": ["No lower state came from starting with parallel or opposed spins."]}, "run_times": {"relaxation_and_ground_state": ["The learned potential PET-MAD, first guess at the structure, which DFT may not use (6 atoms): 12 s on 4 vCPUs (AMD EPYC).", "r²SCAN single point, 11 runs: from 6 s (6 atoms, 216 k-points, light settings) to 23 s (12 atoms, 144 k-points, spin-polarised, light settings) on 4 vCPUs (AMD EPYC), summing to 2.1 min.", "r²SCAN single point (12 atoms, 108 k-points, spin-polarised, light settings): 35 s on 16 vCPUs (AMD EPYC).", "r²SCAN relaxation (6 atoms, 294 k-points, 4 steps): 11 s on 4 vCPUs (AMD EPYC).", "r²SCAN relaxation (6 atoms, 648 k-points, 4 steps): 8 s on 16 vCPUs (AMD EPYC).", "r²SCAN single point with band energies (6 atoms, 384 k-points, bands at 160 k-points): 11 s on 4 vCPUs (AMD EPYC).", "r²SCAN single point with density of states (6 atoms, 128 k-points, 1,024-point k-mesh for the density of states): 10 s on 4 vCPUs (AMD EPYC).", "r²SCAN+SOC single point with density of states (6 atoms, 128 k-points, 1,024-point k-mesh for the density of states): 12 s on 16 vCPUs (AMD EPYC).", "Together these used 26 vCPU-minutes."]}}